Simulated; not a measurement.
{"formula": "SrAg2TeO6", "space_group": "P2_1/c", "property": "effective masses", "method": {"name": "r²SCAN without spin–orbit coupling or phonons, as the bare bands' conductivity masses, averaged over each edge's carriers at 300 K", "program": "The DFT code and BoltzTraP2 26.3.1", "known_error": "We have no test on magnets, whose masses depend strongly on the functional."}, "notes": ["A carrier's mass is the harmonic mean over directions.", "The distance to the next band is the least at one k-point, among the states within 0.1 eV of the edge.", "The moments are held in their order, which a real crystal may have lost at 300 K. Another order, even of nearly the same energy, can halve or double a heavy mass.", "The remaining notes are on the crystal's structure and ground state.", "r²SCAN can choose the wrong magnetic order, or give one to a crystal that really has none."], "caution": "Some of these results are doubtful; see the notes after them.", "values": {"electron_mass_mₑ": 2.1, "electron_masses_by_direction_mₑ": {"at 12° from [10−1]": 0.9, "along b": 3.9, "at 24° from [101]": 14}, "electron_density_of_states_mass_mₑ": 6.0, "effective_density_of_conduction_states_at_300_K_per_cm3": 3.6e+20, "distance_to_the_next_conduction_band_of_its_spin_eV": 0.0, "hole_mass_mₑ": 2.1, "hole_masses_by_direction_mₑ": {"at 8° from [10−1]": 0.98, "along b": 4.2, "at 28° from [101]": 7.0}, "hole_density_of_states_mass_mₑ": 7.6, "effective_density_of_valence_states_at_300_K_per_cm3": 5.3e+20, "distance_to_the_next_valence_band_of_its_spin_eV": 0.0}, "structure": {"cell": {"a": 5.429, "b": 6.001, "c": 9.738, "beta": 120.94}, "sites": [["Ag", "4e", 0.225, 0.0715, 0.7134], ["Sr", "2a", 0, 0, 0], ["Te", "2d", 0.5, 0, 0.5], ["O", "4e", 0.1512, 0.1036, 0.2977], ["O", "4e", 0.2702, 0.6681, 0.0561], ["O", "4e", 0.452, 0.2488, 0.6091]], "relaxed_in": "r²SCAN", "starting_structure": "a calculated one from the Alexandria database"}, "ground_state": {"method": "r²SCAN", "program": "dft", "energy_above_hull_meV_per_atom": 76, "magnetic_order": "antiferromagnetic"}, "notes_on_the_results": {"notes": ["The gap of these bands, 0.44 eV, is well under HSE06's, 1.67, so their edges may be other states than the real ones, or have other shapes.", "The magnetic cell is twice as large as the crystal's primitive cell. That folds the bands, so the next band can be the same one, brought from another wavevector.", "The remaining notes are on the crystal's structure and ground state.", "In r²SCAN, a gap as narrow as this crystal's is often half the real one, or less."]}, "run_times": {"this_property": ["r²SCAN single point with band energies, 11 runs (40 atoms, 72 k-points, spin-polarised): from 43 s (bands at 2 k-points) to 3.0 min (bands at 134 k-points) on 16 vCPUs (AMD EPYC), summing to 26 min.", "BoltzTraP2, band interpolation and Boltzmann transport (40 atoms, 20 bands, 757 irreducible k-points): 23 s on 4 vCPUs (AMD EPYC).", "Together these used 6.9 vCPU-hours."]}}